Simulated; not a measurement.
{"formula": "AgCd2InSe4", "space_group": "I-42m", "property": "point defect", "of": {"defect": "N on Se's site"}, "method": {"name": "r²SCAN+rVV10 supercell at one k-point, searched from several starting structures in PBEsol, corrected for its size, and set against HSE06's band edges", "program": "VASP 6.6.1, with our DFT code for the band edges and the permittivity, and pydefect 0.10.1 for the correction", "known_error": "Twenty-four acceptors' levels were 0.26 eV from measured ones on average, and mostly too deep, and localised holes were up to 0.8 eV too deep; formation energies were 0.5 eV off for Schottky and Frenkel pairs, nearly all in halides, and a like calculation of neutral oxygen vacancies was 0.8 eV off."}, "notes": ["Charges from +3 to −1 were calculated, in a supercell of 48 atoms whose images lie 11.4 Å apart. There, at one mean-value k-point, away from Γ, VASP relaxed 14 defect structures with PBEsol, and then, with r²SCAN+rVV10, the best at each charge that the defect held. A relaxation stops, often at its first step in the second functional, once it is predicted to gain under 4 meV more in the first or 8 meV in the second, and that gain is counted. One that runs out of steps may have up to 50 meV left. The size correction (after Kumagai and Oba) uses a static permittivity of 10.4 to 10.6 by axis.", "N₂ is taken as no richer than at 1000 K and 1 bar, and all else is at 0 K.", "Only the nearest neighbours are listed, so longer bonds may be left out.", "The remaining notes are on the crystal's structure and ground state.", "r²SCAN+rVV10 puts Cu's and Ag's filled d levels too high, so such a compound's gap is typically 0.6 to 1.1 eV too narrow, and can close."], "caution": "Some of these results are doubtful; see the notes after them.", "structure": {"cell": {"a": 6.115, "c": 11.978}, "sites": [["Ag", "2a", 0, 0, 0], ["Cd", "4d", 0, 0.5, 0.25], ["In", "2b", 0, 0, 0.5], ["Se", "8i", 0.2468, 0.2468, 0.3769]], "relaxed_in": "r²SCAN+rVV10", "starting_structure": "a calculated one from the Alexandria database"}, "values": {"host_band_gap_eV": 1.19, "stable_charges": [0, -1], "further_charges_may_be_stable": true, "transition_levels": [{"charges": "0/-1", "above_valence_band_eV": 0.3, "below_conduction_band_eV": 0.9}], "formation_energy_with_fermi_level_at_valence_band_top_eV": {"+2": 4.65, "+1": 4.72, "0": 4.01, "-1": 4.31}, "formation_energy_with_fermi_level_in_mid_gap_eV": 3.71, "growth_for_these_energies": {"favours_the_defect": "most", "chemical_potentials_from_elements_at_0_K_eV": {"N": -1.03, "Se": -0.45}, "in_equilibrium_with": ["elemental Ag", "N₂ gas at 1000 K and 1 bar", "solid CdSe from the Materials Project", "solid CdIn₂Se₄ from the Materials Project"]}, "unpaired_electrons": {"0": 1, "-1": 0}}, "ground_state": {"method": "r²SCAN+rVV10", "program": "our DFT code", "energy_above_hull_meV_per_atom": 1, "magnetic_order": "none"}, "notes_on_the_results": {"notes": ["Aligned by the mean electrostatic potential, HSE06's valence-band top lies 0.32 eV below r²SCAN+rVV10's, and its conduction-band bottom 0.24 eV above r²SCAN+rVV10's, whose gap is 0.63 eV with the supercell's settings. Unless it is said below, a deep level stays put while those edges move, so its depth changes by that edge's shift.", "At the level (0/−1) the hole is localised on and around one Ag (one with 1 N and 3 Se neighbours). Its energy is taken from the orbital that it empties, in the distorted cell with that orbital filled, since r²SCAN would spread it out, and moves with the valence-band top from r²SCAN to HSE06. In our tests holes that spread this far over their neighbours came out 0.2 to 0.3 eV too deep in a cell of the usual size. So this acceptor may really be shallow. It isn't known whether the defect can turn positive, since no starting structure put a second hole into the first one's distortion.", "At a charge of −1, it has 1 In at 2.10 Å, 2 Cd at 2.17 Å and 1 Ag at 2.21 Å, where Se had 1 In at 2.59 Å, 1 Ag at 2.64 Å and 2 Cd at 2.64 Å. At a charge of 0 the defect has the localised hole. 33% of its orbital is on one Ag, with 24% on one N nearby. The Ag's bond to N, of 2.21 Å, shortens by 0.04 Å, and its 3 bonds to Se, of 2.76 Å, change by between −0.09 and +0.03 Å.", "At a charge of +1 it or the atoms near it can rearrange, but the best such structure that was found misses being stable by 0.71 eV where it comes nearest: it has 1 Se at 1.95 Å, 1 In at 2.17 Å, 1 Cd at 2.25 Å and 1 Ag at 2.33 Å, where Se had 1 In at 2.59 Å, 1 Ag at 2.64 Å and 2 Cd at 2.64 Å (of which 1 Cd is now 4.65 Å away), and lies 1.2 Å off the site, and one Se atom has moved 1.3 Å towards the defect's site.", "These energies put the crystal 1 meV per atom above its competing phases of other formulas, which is within the functional's error, so it is taken as level with them, which narrows the chemical potentials' range or fixes them.", "The following capture's numbers are only for information, and aren't settled, since the carrier is loosely trapped, and in GaN such a one's emission came out 0.8 eV too low. At a charge of 0 the defect can capture an electron from the conduction-band bottom, which frees 0.89 eV. The atoms then move, by 3.4 amu^½ Å in mass-weighted distance, and give 0.18 eV to phonons, so the emission peaks at 0.72 eV. Of that relaxation, 0.07 eV is the correction for the cell's size, mostly for the ions' polarisation beyond it. The motion and its forces are only those within the cell. By the forces that set off that motion, the phonons' mean energy is 32 meV, and so the Huang–Rhys factor is 5.6. That makes the band 0.18 eV wide at half its height in the cold, and 0.24 eV at 300 K. The two states' parabolas cross 0.71 eV up, which is the classical barrier to capture without light. Any error in HSE06's gap passes into these energies."]}, "run_times": {"this_property": ["Our DFT code, r²SCAN single point, 2 runs (8 atoms): 6 s (75 k-points) and 12 s (200 k-points) on 4 vCPUs (Intel Xeon 6975P-C).", "Our DFT code, r²SCAN single point with band energies, 3 runs (8 atoms): from 8 s (75 k-points, bands at 4 k-points) to 14 s (5×5×5 k-mesh, bands at 70 k-points) on 4 vCPUs, summing to 31 s.", "Our DFT code, HSE06 single point (8 atoms, 75 k-points): 36 s on 16 vCPUs (AMD EPYC).", "Our DFT code, r²SCAN DFPT Γ-point phonons, permittivity and Born charges with their ground state (8 atoms, 200 k-points, further k-points of its own for the field's response): 4.3 min on 4 vCPUs (Intel Xeon 6975P-C).", "pydefect, finite-size charge corrections, 19 runs: 2 to 4 s each on 4 vCPUs, summing to 46 s.", "Its runs, timed or not, include those on the perfect crystal, and any on an element, but not those behind its hull of competing phases."]}}